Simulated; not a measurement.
{"series": "Responses to fields and strains: Hf0.5Zr0.5O2 with n Ga on cation sites and n Ta on cation sites, in a cell of 32 formula units, stress-free", "what_changes": "the number n", "about": "These values are gathered from the members' own records, and the series may have further members that aren't given here. A pair of members is compared in the methods that have both. The methods disagree on it if two put it in opposite orders, each by more than any stated margin, and it's otherwise too close to tell if one is within that margin. Signs are counted likewise. A percentage is null where the mean size is within the margin. Agreement between methods doesn't show that they're right.", "quantities": [{"quantity": "the polar phase's mean static permittivity", "methods_and_checks": ["DFT, for one domain at 0 K, from structures that the learned potential PET-MAD proposed. Each functional has its own relaxations. Against measurements, the static permittivity of stress-free cells in r²SCAN+rVV10 had errors of −31 to +145% (8 values) in HfO2 and its alloys and −11 to +27% (6 values) in ZrO2 and its alloys."], "members": [{"member": "n = 0 (Hf16Zr16O64)", "r²SCAN+rVV10": 22.9, "r²SCAN": 23.6, "PBEsol": 24.2, "LDA": 22.7, "HSE06": 22.7}, {"member": "n = 1 (Hf15Zr15GaTaO64)", "r²SCAN+rVV10": 23.4, "r²SCAN": 24.3, "PBEsol": 24.8, "LDA": 23.2, "HSE06": 23.3}, {"member": "n = 2 (Hf14Zr14Ga2Ta2O64)", "r²SCAN+rVV10": 23.7, "r²SCAN": 24.7, "PBEsol": 25.0, "LDA": 23.4, "HSE06": 24.0}, {"member": "n = 4 (Hf12Zr12Ga4Ta4O64)", "note": "In r²SCAN and HSE06 the polar cell lies 33 to 36% of the way from the pure phase to the tetragonal phase, so its piezoelectric constants can be far from an undistorted one's.", "r²SCAN+rVV10": 25.8, "r²SCAN": 33.0, "PBEsol": 26.9, "LDA": 24.6, "HSE06": 33.3}], "agreement": {"margin": 0.2, "all methods": {"on_each_member's_sign": {"agree": 4, "disagree": 0}, "on_each_pair's_order": {"agree": 5, "disagree": 0, "too_close_to_tell": 1}}, "r²SCAN against r²SCAN+rVV10": {"on_each_member's_sign": {"agree": 4, "disagree": 0}, "on_each_pair's_order": {"agree": 6, "disagree": 0}, "mean_difference": 2.45, "mean_absolute_difference_as_percent_of_the_mean_size": 10.2, "mean_absolute_difference_in_changes_between_members_as_percent_of_their_mean_size": 217.8}, "PBEsol against r²SCAN+rVV10": {"on_each_member's_sign": {"agree": 4, "disagree": 0}, "on_each_pair's_order": {"agree": 5, "disagree": 0, "too_close_to_tell": 1}, "mean_difference": 1.28, "mean_absolute_difference_as_percent_of_the_mean_size": 5.3, "mean_absolute_difference_in_changes_between_members_as_percent_of_their_mean_size": 10.0}, "LDA against r²SCAN+rVV10": {"on_each_member's_sign": {"agree": 4, "disagree": 0}, "on_each_pair's_order": {"agree": 5, "disagree": 0, "too_close_to_tell": 1}, "mean_difference": -0.475, "mean_absolute_difference_as_percent_of_the_mean_size": 2.0, "mean_absolute_difference_in_changes_between_members_as_percent_of_their_mean_size": 34.4}, "HSE06 against r²SCAN+rVV10": {"on_each_member's_sign": {"agree": 4, "disagree": 0}, "on_each_pair's_order": {"agree": 6, "disagree": 0}, "mean_difference": 1.88, "mean_absolute_difference_as_percent_of_the_mean_size": 8.5, "mean_absolute_difference_in_changes_between_members_as_percent_of_their_mean_size": 261.1}}}, {"quantity": "the polar phase's e33, in C/m²", "methods_and_checks": ["DFT, for one domain at 0 K, from structures that the learned potential PET-MAD proposed. Each functional has its own relaxations. Signs are for an axis along the polarisation, as counted from the fluorite structure. This quantity wasn't checked against measurements in HfO2 or ZrO2."], "members": [{"member": "n = 0 (Hf16Zr16O64)", "r²SCAN+rVV10": -1.52, "r²SCAN": -1.37, "PBEsol": -1.44, "LDA": -1.61, "HSE06": -1.35}, {"member": "n = 1 (Hf15Zr15GaTaO64)", "r²SCAN+rVV10": -1.61, "r²SCAN": -1.5, "PBEsol": -1.53, "LDA": -1.69, "HSE06": -1.47}, {"member": "n = 2 (Hf14Zr14Ga2Ta2O64)", "r²SCAN+rVV10": -1.67, "r²SCAN": -1.61, "PBEsol": -1.57, "LDA": -1.71, "HSE06": -1.62}, {"member": "n = 4 (Hf12Zr12Ga4Ta4O64)", "note": "In r²SCAN and HSE06 the polar cell lies 33 to 36% of the way from the pure phase to the tetragonal phase, so its piezoelectric constants can be far from an undistorted one's.", "r²SCAN+rVV10": -2.11, "r²SCAN": -3.16, "PBEsol": -1.9, "LDA": -1.86, "HSE06": -2.99}], "agreement": {"margin": 0.015, "all methods": {"on_each_member's_sign": {"agree": 4, "disagree": 0}, "on_each_pair's_order": {"agree": 6, "disagree": 0}}, "r²SCAN against r²SCAN+rVV10": {"on_each_member's_sign": {"agree": 4, "disagree": 0}, "on_each_pair's_order": {"agree": 6, "disagree": 0}, "mean_difference": -0.183, "mean_absolute_difference_as_percent_of_the_mean_size": 19.8, "mean_absolute_difference_in_changes_between_members_as_percent_of_their_mean_size": 199.5}, "PBEsol against r²SCAN+rVV10": {"on_each_member's_sign": {"agree": 4, "disagree": 0}, "on_each_pair's_order": {"agree": 6, "disagree": 0}, "mean_difference": 0.117, "mean_absolute_difference_as_percent_of_the_mean_size": 6.8, "mean_absolute_difference_in_changes_between_members_as_percent_of_their_mean_size": 22.4}, "LDA against r²SCAN+rVV10": {"on_each_member's_sign": {"agree": 4, "disagree": 0}, "on_each_pair's_order": {"agree": 6, "disagree": 0}, "mean_difference": 0.01, "mean_absolute_difference_as_percent_of_the_mean_size": 6.7, "mean_absolute_difference_in_changes_between_members_as_percent_of_their_mean_size": 57.9}, "HSE06 against r²SCAN+rVV10": {"on_each_member's_sign": {"agree": 4, "disagree": 0}, "on_each_pair's_order": {"agree": 6, "disagree": 0}, "mean_difference": -0.13, "mean_absolute_difference_as_percent_of_the_mean_size": 17.9, "mean_absolute_difference_in_changes_between_members_as_percent_of_their_mean_size": 177.0}}}, {"quantity": "the polar phase's d33 with its plane clamped, in pm/V", "methods_and_checks": ["DFT, for one domain at 0 K, from structures that the learned potential PET-MAD proposed. Each functional has its own relaxations. Signs are for an axis along the polarisation, as counted from the fluorite structure. This quantity wasn't checked against measurements in HfO2 or ZrO2."], "members": [{"member": "n = 0 (Hf16Zr16O64)", "r²SCAN+rVV10": -3.88, "r²SCAN": -3.48, "PBEsol": -3.82, "LDA": -4.16, "HSE06": -3.32}, {"member": "n = 1 (Hf15Zr15GaTaO64)", "r²SCAN+rVV10": -4.14, "r²SCAN": -3.82, "PBEsol": -4.07, "LDA": -4.37, "HSE06": -3.67}, {"member": "n = 2 (Hf14Zr14Ga2Ta2O64)", "r²SCAN+rVV10": -4.3, "r²SCAN": -4.17, "PBEsol": -4.21, "LDA": -4.42, "HSE06": -4.13}, {"member": "n = 4 (Hf12Zr12Ga4Ta4O64)", "note": "In r²SCAN and HSE06 the polar cell lies 33 to 36% of the way from the pure phase to the tetragonal phase, so its piezoelectric constants can be far from an undistorted one's. The polar phase's softest strain has a modulus of 65 GPa in r²SCAN+rVV10, 29 GPa in r²SCAN, 62 GPa in PBEsol, 72 GPa in LDA and 17 GPa in HSE06, so the constants d that involve it are uncertain.", "r²SCAN+rVV10": -5.67, "r²SCAN": -9.46, "PBEsol": -5.27, "LDA": -4.89, "HSE06": -8.62}], "agreement": {"margin": 0.05, "all methods": {"on_each_member's_sign": {"agree": 4, "disagree": 0}, "on_each_pair's_order": {"agree": 5, "disagree": 0, "too_close_to_tell": 1}}, "r²SCAN against r²SCAN+rVV10": {"on_each_member's_sign": {"agree": 4, "disagree": 0}, "on_each_pair's_order": {"agree": 6, "disagree": 0}, "mean_difference": -0.735, "mean_absolute_difference_as_percent_of_the_mean_size": 25.8, "mean_absolute_difference_in_changes_between_members_as_percent_of_their_mean_size": 230.7}, "PBEsol against r²SCAN+rVV10": {"on_each_member's_sign": {"agree": 4, "disagree": 0}, "on_each_pair's_order": {"agree": 6, "disagree": 0}, "mean_difference": 0.155, "mean_absolute_difference_as_percent_of_the_mean_size": 3.4, "mean_absolute_difference_in_changes_between_members_as_percent_of_their_mean_size": 18.8}, "LDA against r²SCAN+rVV10": {"on_each_member's_sign": {"agree": 4, "disagree": 0}, "on_each_pair's_order": {"agree": 5, "disagree": 0, "too_close_to_tell": 1}, "mean_difference": 0.0375, "mean_absolute_difference_as_percent_of_the_mean_size": 7.8, "mean_absolute_difference_in_changes_between_members_as_percent_of_their_mean_size": 59.5}, "HSE06 against r²SCAN+rVV10": {"on_each_member's_sign": {"agree": 4, "disagree": 0}, "on_each_pair's_order": {"agree": 6, "disagree": 0}, "mean_difference": -0.437, "mean_absolute_difference_as_percent_of_the_mean_size": 23.1, "mean_absolute_difference_in_changes_between_members_as_percent_of_their_mean_size": 195.8}}}, {"quantity": "the tetragonal phase's mean static permittivity", "methods_and_checks": ["DFT, for one domain at 0 K, from structures that the learned potential PET-MAD proposed. Each functional has its own relaxations. Against measurements, the static permittivity of stress-free cells in r²SCAN+rVV10 had errors of −31 to +145% (8 values) in HfO2 and its alloys and −11 to +27% (6 values) in ZrO2 and its alloys."], "members": [{"member": "n = 0 (Hf16Zr16O64)", "r²SCAN+rVV10": 60.2, "r²SCAN": 77.3, "PBEsol": 63.4, "LDA": 46.2, "HSE06": 62.9}, {"member": "n = 1 (Hf15Zr15GaTaO64)", "r²SCAN+rVV10": 57.6, "r²SCAN": 66.9, "PBEsol": 62.7, "LDA": 54.6, "HSE06": 61.1}, {"member": "n = 2 (Hf14Zr14Ga2Ta2O64)", "note": "In r²SCAN+rVV10, r²SCAN, PBEsol and HSE06 the tetragonal cell has distorted with the cell's own period, and only 18 to 75% of the Hf and Zr that could have eight bonds keep them. That can halve its permittivity. The other methods are in a less distorted form. In r²SCAN+rVV10 the tetragonal cell would deform if it were wholly free, so its permittivity is only that of a held cell. The other methods weren't tested for that.", "PBEsol": 33.8, "LDA": 54.0, "HSE06": 24.1}, {"member": "n = 4 (Hf12Zr12Ga4Ta4O64)", "note": "In every method the tetragonal cell has distorted with the cell's own period, and only 42 to 75% of the Hf and Zr that could have eight bonds keep them. That can halve its permittivity. In r²SCAN+rVV10 the tetragonal cell would deform if it were wholly free, so its permittivity is only that of a held cell. The other methods weren't tested for that. The tetragonal phase's ions don't respond linearly to fields of ±1 MV/cm in r²SCAN+rVV10, so its linear values may hold only for much smaller ones.", "PBEsol": 44.2, "LDA": 40.5, "HSE06": 42.4}]}, {"quantity": "the monoclinic phase's mean static permittivity", "methods_and_checks": ["DFT, for one domain at 0 K, from structures that the learned potential PET-MAD proposed. Each functional has its own relaxations. Against measurements, the static permittivity of stress-free cells in r²SCAN+rVV10 had errors of −31 to +145% (8 values) in HfO2 and its alloys and −11 to +27% (6 values) in ZrO2 and its alloys."], "members": [{"member": "n = 0 (Hf16Zr16O64)", "r²SCAN+rVV10": 18.5, "r²SCAN": 18.8, "PBEsol": 19.4, "LDA": 18.5, "HSE06": 18.1}, {"member": "n = 1 (Hf15Zr15GaTaO64)", "r²SCAN+rVV10": 18.9, "r²SCAN": 19.2, "PBEsol": 19.8, "LDA": 18.8, "HSE06": 18.5}, {"member": "n = 2 (Hf14Zr14Ga2Ta2O64)", "r²SCAN+rVV10": 19.2, "r²SCAN": 19.5, "PBEsol": 20.1, "LDA": 19.2, "HSE06": 18.9}, {"member": "n = 4 (Hf12Zr12Ga4Ta4O64)", "r²SCAN+rVV10": 19.7, "r²SCAN": 20.2, "PBEsol": 20.8, "LDA": 19.7, "HSE06": 19.5}], "agreement": {"margin": 0.2, "all methods": {"on_each_member's_sign": {"agree": 4, "disagree": 0}, "on_each_pair's_order": {"agree": 6, "disagree": 0}}, "r²SCAN against r²SCAN+rVV10": {"on_each_member's_sign": {"agree": 4, "disagree": 0}, "on_each_pair's_order": {"agree": 6, "disagree": 0}, "mean_difference": 0.35, "mean_absolute_difference_as_percent_of_the_mean_size": 1.8, "mean_absolute_difference_in_changes_between_members_as_percent_of_their_mean_size": 15.4}, "PBEsol against r²SCAN+rVV10": {"on_each_member's_sign": {"agree": 4, "disagree": 0}, "on_each_pair's_order": {"agree": 6, "disagree": 0}, "mean_difference": 0.95, "mean_absolute_difference_as_percent_of_the_mean_size": 5.0, "mean_absolute_difference_in_changes_between_members_as_percent_of_their_mean_size": 15.4}, "LDA against r²SCAN+rVV10": {"on_each_member's_sign": {"agree": 4, "disagree": 0}, "on_each_pair's_order": {"agree": 6, "disagree": 0}, "mean_difference": -0.025, "mean_absolute_difference_as_percent_of_the_mean_size": 0.1, "mean_absolute_difference_in_changes_between_members_as_percent_of_their_mean_size": 7.7}, "HSE06 against r²SCAN+rVV10": {"on_each_member's_sign": {"agree": 4, "disagree": 0}, "on_each_pair's_order": {"agree": 6, "disagree": 0}, "mean_difference": -0.325, "mean_absolute_difference_as_percent_of_the_mean_size": 1.7, "mean_absolute_difference_in_changes_between_members_as_percent_of_their_mean_size": 17.9}}}]}